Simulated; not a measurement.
{"formula": "TeSe2", "space_group": "C2", "property": "relaxed structure and formation energy", "method": {"name": "r²SCAN+rVV10", "program": "dft", "known_error": "On crystals of molecules or chains in our tests, it missed measured formation enthalpies by 0.07 eV per atom and volumes by 3% on average. Its competing phases and elements may have used one too. Put on one zero, their energies agreed within 0.13 meV per atom in nine of ten, but about one magnetic run in fifty ended in another state."}, "notes": ["A learned potential took the relaxation's first steps, and DFT finished it. No distortion of lower symmetry was looked for, except any that an order of spins or orbitals brings, so the crystal may be unstable against one.", "The values with spin–orbit coupling rest on a further run, with no atom moved. All the others leave it out.", "The hull is built from a list of measured and predicted phases of these elements, in the same method. Most of those were relaxed by a learned potential and then loosely by DFT, which in a few left the potential's cell as it was.", "The formation energy is relative to trigonal Te and trigonal Se.", "Without spin–orbit coupling, a narrow gap in r²SCAN+rVV10 of a compound of Sb, Te, Hg or Tl can be too wide as well as too narrow."], "values": {"formation_energy_eV_per_atom": -0.015, "energy_above_hull_meV_per_atom": 0, "cohesive_energy_eV_per_atom": 2.65, "band_gap_eV": 0.76, "gap_is_direct": false, "least_direct_gap_eV": 0.84, "density_g_per_cm3": 5.48, "volume_Å3_per_atom": 28.82, "magnetic_order": "none", "formation_energy_with_spin_orbit_eV_per_atom": -0.015, "band_gap_with_spin_orbit_eV": 0.67, "least_direct_gap_with_spin_orbit_eV": 0.71, "dimensions_of_bonding": 1, "is_polar": true, "nearest_neighbours_Å": {"Se–Se": 2.43, "Te–Se": 2.61}, "neighbours": {"Te": "2 Se at 2.61 Å (103° apart)", "Se": "1 Se at 2.43 Å and 1 Te at 2.61 Å (Se–Se–Te 104°)"}, "lowest_mixture_of_other_formulas": [{"formula": "TeSe", "space_group": "P1", "share_of_atoms": 0.667, "formation_energy_eV_per_atom": -0.015, "structure_is_from": "the Materials Project"}, {"formula": "Se", "share_of_atoms": 0.333}], "energy_above_that_mixture_meV_per_atom": -5}, "structure": {"cell": {"a": 7.6, "b": 4.257, "c": 5.345, "beta": 91.11}, "sites": [["Te", "2a", 0, 0, 0], ["Se", "4c", 0.1157, 0.6172, 0.6599]], "relaxed_in": "r²SCAN+rVV10", "before_relaxation": {"source": "a calculated one from the Materials Project", "space_group": "C2", "cell": {"a": 8.088, "b": 4.371, "c": 5.286, "beta": 91.59}, "sites": [["Te", "2a", 0, 0, 0], ["Se", "4c", 0.109, 0.6307, 0.6598]]}}, "notes_on_the_results": {"notes": ["The strongest bonds, judged by their lengths, form chains, and the shortest contact between those is Te–Se at 3.32 Å.", "Another structure of this formula, one from Alexandria in space group P-3m1, whose strongest bonds, judged by their lengths, form layers, lies 13 meV per atom above the crystal.", "No moments survive from a start with parallel spins.", "The band gap is indirect, from a point near k = (0.83, 0.37, 0.47) to a point near k = (1, 0.33, −0.5). At their nearest, the two edges' k-points lie 0.15 Å⁻¹ apart. The least direct gap lies at a point near k = (1, 0.31, −0.49). Here k is in the reciprocal axes of the conventional cell."]}, "run_times": {"relaxation_and_ground_state": ["r²SCAN+rVV10 single point, 2 runs (3 atoms): 5 s (72 k-points) and 11 s (120 k-points, spin-polarised) on 4 vCPUs.", "r²SCAN+rVV10 relaxation, 2 runs (3 atoms, 120 k-points): 9 s (10 steps) and 17 s (12 steps) on 4 vCPUs (AMD EPYC).", "r²SCAN+rVV10 relaxation (3 atoms, 480 k-points, 7 steps): 14 s on 16 vCPUs (AMD EPYC).", "r²SCAN+rVV10 single point with band energies, 3 runs (3 atoms, 120 k-points): from 4 s (bands at 23 k-points) to 8 s (bands at 55 k-points) on 4 vCPUs (AMD EPYC), summing to 20 s.", "r²SCAN+rVV10+SOC single point with band energies, 2 runs (3 atoms, 72 k-points): 6 s (bands at 14 k-points) and 16 s (with a search for the band edges over many further k-points) on 4 vCPUs.", "Together these used 9.3 vCPU-minutes."]}}